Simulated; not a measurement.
{"formula": "Sr4Cu2O7", "space_group": "P2_1/c", "property": "point defect", "of": {"defect": "Pm on Sr's site", "site": ["Sr", "4e", 0.2876, 0.2247, 0.2051]}, "method": {"name": "DD-RSH-CAM supercell at one k-point, with the atoms held where r²SCAN left them after a search in PBEsol, and corrected for its size, with the 4f electrons of Pm held in the core, as many as Pm³⁺ has", "program": "VASP 6.6.1, with our DFT code for the band gap and the permittivities, and pydefect 0.10.1 for the correction", "known_error": "This sort of defect wasn't checked systematically, but donors' levels deeper than 0.1 eV were 0.4 eV from measured ones on average, and anion vacancies' 0.2 eV; any level at which the 4f shell of Pm gains or loses an electron is missing, and so is any charge that needs one."}, "notes": ["Charges from +1 to −1 were calculated, in a supercell of 104 atoms whose images lie 10.9 Å apart. There, at one mean-value k-point, away from Γ, VASP relaxed eleven defect structures with PBEsol, and then, with r²SCAN, the best at each charge that the defect held. A relaxation stops, often at its first step in the second functional, once it is predicted to gain under 4 meV more in the first or 8 meV in the second, and that gain is counted. One that runs out of steps may have up to 50 meV left. The size correction (after Kumagai and Oba) uses a static permittivity of 11.6 to 16.5 by axis. Of two sites it is on the one that is lowest at a charge of +1, by 0.00 eV in PBEsol. Its other charges were started only there, and on another site its levels may differ.", "The remaining notes are on the crystal's structure and ground state.", "In our tests on oxides and fluorides of Cu or Ag that is beyond divalent, the gap in r²SCAN was typically 45 to 65% narrower than HSE06's, which may itself be too wide."], "caution": "Some of these results are doubtful; see the notes after them.", "values": {"host_band_gap_eV": 3.27, "stable_charges": null, "transition_levels": null}, "structure": {"cell": {"a": 6.711, "b": 5.449, "c": 10.74, "beta": 113.7}, "sites": [["Sr", "4e", 0.2876, 0.2247, 0.2051], ["Sr", "4e", 0.2876, 0.7339, 0.4397], ["Cu", "4e", 0.0006, 0.2437, 0.3831], ["O", "2a", 0, 0, 0], ["O", "4e", 0.0007, 0.5066, 0.7749], ["O", "4e", 0.3081, 0.7277, 0.1892], ["O", "4e", 0.3092, 0.2361, 0.4646]], "relaxed_in": "r²SCAN", "starting_structure": "a calculated one from the Materials Project"}, "ground_state": {"method": "r²SCAN", "program": "our DFT code", "energy_above_hull_meV_per_atom": 0, "magnetic_order": "none"}, "notes_on_the_results": {"notes": ["VASP then ran DD-RSH-CAM on two of the defect's structures and on the perfect cell, with the atoms held. Those are the states that were stable in r²SCAN or might become so, and the hybrid hasn't tested any other charge. The valence-band top is the perfect cell's highest level, moved by r²SCAN's step from its k-point to the true top, and the gap of 3.3 eV is DD-RSH-CAM's by our DFT code. DD-RSH-CAM's share of exact exchange falls from 100% at short range to 15% at long range, which is the inverse of the crystal's electronic permittivity, and is half way between at 0.4 Å. In our tests DD-RSH-CAM gives Cu₂O its measured gap, but makes those of CuCl, CuBr and CuI 0.5 to 0.8 eV too wide.", "The defect seems to be neutral at every Fermi level, with no level found in the gap. No positive state was found to be stable in the gap. No negative state was found to be stable in the gap.", "Counting from the valence-band top, the study from r²SCAN's energies, in HSE06's gap of 2.2 eV, has (+1/0) not settled.", "At a charge of 0, with one unpaired electron, it has 8 O at 2.37 to 2.62 Å, where Sr had 8 O at 2.48 to 2.75 Å.", "At a charge of 0, DD-RSH-CAM leaves a force of 2.0 eV/Å, net of any in the perfect cell, on an atom, so that state might gain up to some tenths of an eV by relaxing. At a charge of 0 the structure wasn't relaxed in the hybrid, and may spread the electron too far in so polar a crystal, so its level may be deeper.", "At a charge of 0 the host's own atoms have taken moments in the hybrid, which the runs without spin lack. That can make it far too stable, so these levels and energies can't be trusted. The 4f electrons of Pm are held in the core, so any band edge, level or trapping that they would bring is left out. At a charge of −1 the extra electrons spread widely from each of the search's usual starting structures that settled in PBEsol, whose conduction band lies too low. So four distorted starting structures were relaxed again at a k-point where that band lies 0.08 eV higher. None gave a settled structure with those electrons localised in the gap. A DX centre isn't ruled out.", "In our runs such a defect very seldom keeps an odd electron at every Fermi level, so another stable charge and its level may well have been missed. Only the nearest neighbours are listed, so longer bonds may be left out."]}, "run_times": {"this_property": ["Our DFT code, r²SCAN DFPT permittivity and Born charges with their ground state (26 atoms, 72 k-points, further k-points of its own for the field's response): 43 s on 16 vCPUs (AMD EPYC).", "Our DFT code, RPA@r²SCAN dielectric matrix at one q-point with its ground state (26 atoms, 2 k-points, 1,500 empty bands, 150 eV screening cutoff): 49 s on 16 vCPUs (AMD EPYC).", "Our DFT code, DD-RSH-CAM single point (26 atoms, 50 k-points): 7.1 min on 16 vCPUs (AMD EPYC).", "Our DFT code, DD-RSH-CAM's screened stand-in single point with band energies (26 atoms, 50 k-points, bands at 5 k-points): 8.9 min on 16 vCPUs (AMD EPYC).", "Our DFT code, r²SCAN single point (26 atoms, 36 k-points): 17 s on 4 vCPUs (AMD EPYC).", "Our DFT code, HSE06 single point with band energies (26 atoms, 50 k-points, bands at 5 k-points): 6.5 min on 16 vCPUs (AMD EPYC).", "Our DFT code, r²SCAN single point with band energies (26 atoms, 64 k-points, bands at 4 k-points): 11 s on 16 vCPUs (Intel Xeon).", "Our DFT code, r²SCAN DFPT Γ-point phonons, permittivity and Born charges with their ground state (26 atoms, 72 k-points, further k-points of its own for the field's response): 2.9 min on 16 vCPUs (AMD EPYC).", "pydefect, finite-size charge corrections, 17 runs: 2 to 6 s each on 4 vCPUs, summing to 48 s.", "Its runs, timed or not, include those on the perfect crystal, and the semilocal search for the defect's structures."]}}